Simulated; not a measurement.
{"formula": "Ca2ZnAl2", "space_group": "Immm", "property": "electric field gradients and quadrupole couplings", "method": {"name": "r²SCAN", "program": "dft", "known_error": "In our tests on 74 crystals, 83 quadrupole couplings of various elements lay typically 10% from the measured ones, and within 25% four times in five, though small ones can be far off."}, "notes": ["The gradients are for atoms at rest. Vzz is the tensor's principal value of largest size. A coupling is the size of eQVzz/h, for the isotope's tabulated quadrupole moment Q (Stone, IAEA, INDC(NDS)-0833, 2021)."], "caution": "Some of these results are doubtful; see the notes after them.", "values": {"sites": {"Ca": {"Vzz_1e21_V_per_m2": 0.97, "asymmetry": 0.4, "isotope": "43Ca", "quadrupole_coupling_size_MHz": 0.962, "highest_NQR_line_MHz": 0.203}, "Zn": {"Vzz_1e21_V_per_m2": 4.05, "asymmetry": 0.21, "isotope": "67Zn", "quadrupole_coupling_size_MHz": 11.9, "highest_NQR_line_MHz": 3.55}, "Al": {"Vzz_1e21_V_per_m2": 0.75, "asymmetry": 0.46, "Vzz_axis": "along b (towards a neighbouring Al)", "isotope": "27Al", "quadrupole_coupling_size_MHz": 2.66, "highest_NQR_line_MHz": 0.769}}}, "structure": {"cell": {"a": 4.386, "b": 5.561, "c": 9.774}, "sites": [["Ca", "4i", 0, 0, 0.3031], ["Zn", "2b", 0, 0.5, 0.5], ["Al", "4g", 0, 0.252, 0]], "relaxed_in": "r²SCAN", "starting_structure": "a calculated one from the Alexandria database"}, "ground_state": {"method": "r²SCAN", "program": "dft", "energy_above_hull_meV_per_atom": 60, "magnetic_order": "none"}, "notes_on_the_results": {"notes": ["At Al, a coarser mesh of k-points changes the gradient by 7%.", "By Löwdin's projections, Al's p orbital along the axis of Vzz holds 0.78 electrons, and the two across it 1.02 each on average. These counts move charge from anions to cations, so they compare only between sites with like neighbours, and to about 0.03 electron. In our tests such counts followed large changes of a gradient, but not always those of about 10%.", "At Ca and Zn, a coarser mesh of k-points may change the gradient by up to a quarter, or by 0.04 × 10²¹ V/m² where it is small."]}, "run_times": {"this_property": ["r²SCAN single point with electric field gradients (5 atoms, 3,645 k-points): 9 s on 16 vCPUs (AMD EPYC).", "r²SCAN single point with electric field gradients (5 atoms, 1,944 k-points): 11 s on 4 vCPUs (AMD EPYC).", "r²SCAN single point (5 atoms, 784 k-points): 23 s on 4 vCPUs (Intel Xeon).", "Together these used 4.7 vCPU-minutes."]}}